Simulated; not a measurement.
{"formula": "Ca3Si3O8(OH)2", "space_group": "P-1", "property": "elastic stiffness", "method": {"name": "r²SCAN, from the stresses under strains of about 1% with the atoms relaxed, at 0 K", "program": "dft", "known_error": "In our tests of r²SCAN on semiconductors and insulators without moments, the bulk modulus was typically 6% from the measured one (167 crystals), and the shear modulus 4%, mostly too high (57)."}, "notes": ["The constants are the independent ones, in Voigt's notation, with x along a and y in the plane of a and b.", "The first three moduli are a polycrystal's, as Hill's means of Reuss's and Voigt's bounds, and they give the sound speeds and the Debye temperature. The hydrostatic bulk modulus is a single crystal's, in the limit of zero pressure. The minimum conductivity is Cahill's estimate of what vibrations alone would carry in the same solid fully disordered, at high temperature, and isn't the crystal's.", "An elastically stable crystal can still have unstable vibrations.", "The remaining notes are on the crystal's structure and ground state.", "The gap in r²SCAN is typically 20 to 30% too narrow, by our tests."], "values": {"bulk_modulus_GPa": 82.0, "shear_modulus_GPa": 46.5, "young_modulus_GPa": 117, "poisson_ratio": 0.26, "elastically_stable": true, "elastic_constants_GPa": {"C11": 172, "C12": 26.4, "C13": 56.0, "C22": 152, "C23": 42.4, "C33": 190, "C44": 38.3, "C55": 53.7, "C66": 29.2, "C14": 1.2, "C15": -4.5, "C16": 14.6, "C24": -2.2, "C25": 2.5, "C26": 9.3, "C34": -6.8, "C35": 2.6, "C36": 1.9, "C45": 0.6, "C46": 7.1, "C56": -1.6}, "density_g_per_cm3": 2.9, "hydrostatic_bulk_modulus_GPa": 79.2, "bulk_modulus_bounds_GPa": [79.2, 84.8], "shear_modulus_bounds_GPa": [42.9, 50.2], "universal_anisotropy_index": 0.92, "bulk_over_shear_modulus": 1.76, "young_moduli_along_x_y_z_GPa": [148, 139, 162], "linear_compressibilities_along_x_y_z_per_TPa": [4.42, 5.32, 2.88], "longitudinal_sound_speed_km_per_s": 7.04, "transverse_sound_speed_km_per_s": 4.0, "mean_sound_speed_km_per_s": 4.45, "debye_temperature_K": 585, "minimum_lattice_thermal_conductivity_W_per_m_K": 1.6}, "measured": ["Measured: density 2.89 g/cm³ (rosenhahnite)."], "structure": {"cell": {"a": 6.805, "b": 6.953, "c": 9.473, "alpha": 95.74, "beta": 108.68, "gamma": 95}, "sites": [["Ca", "2i", 0.1825, 0.2792, 0.3446], ["Ca", "2i", 0.2427, 0.096, 0.6801], ["Ca", "2i", 0.2676, 0.847, 0.0082], ["H", "2i", 0.0211, 0.4006, 0.6538], ["H", "2i", 0.0862, 0.4694, 0.8796], ["Si", "2i", 0.2705, 0.8023, 0.3759], ["Si", "2i", 0.2762, 0.304, 0.0489], ["Si", "2i", 0.3289, 0.6239, 0.661], ["O", "2i", 0.089, 0.1919, 0.0884], ["O", "2i", 0.0899, 0.6079, 0.2947], ["O", "2i", 0.1477, 0.9748, 0.4193], ["O", "2i", 0.1972, 0.7697, 0.7254], ["O", "2i", 0.2061, 0.4079, 0.5926], ["O", "2i", 0.2118, 0.5008, 0.9693], ["O", "2i", 0.3661, 0.1594, 0.9481], ["O", "2i", 0.4015, 0.8559, 0.2706], ["O", "2i", 0.4136, 0.7212, 0.5323], ["O", "2i", 0.4466, 0.3949, 0.2136]], "relaxed_in": "r²SCAN", "starting_structure": "a measured one from the Crystallography Open Database"}, "ground_state": {"method": "r²SCAN", "program": "dft", "energy_above_hull_meV_per_atom": 0, "magnetic_order": "none"}, "run_times": {"this_property": ["r²SCAN relaxation in a fixed cell for the elastic constants, 13 runs (36 atoms, 60 k-points): from 17 s (4 steps) to 2.2 min (7 steps) on 16 vCPUs, summing to 11 min."]}}